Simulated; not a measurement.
{"formula": "Ca2MgAu2In3", "space_group": "Cm", "property": "plasma frequency and Fermi velocity", "method": {"name": "r²SCAN", "program": "The DFT code and BoltzTraP2 26.3.1", "known_error": "In our tests on 28 metals, its plasma frequencies missed the measured ones by 13% in the median and were mostly too high, most of all in the magnets Fe and FeSn, at 1.7 and 2.6 times the measured."}, "notes": ["BoltzTraP2 interpolated the bands from 770 irreducible k-points. The sums over the Fermi surface are at 300 K, without spin–orbit coupling. The plasma frequency is Drude's, unscreened. All electrons are taken to have one mean free path λ, which isn't calculated. Correlations that make electrons heavier are left out."], "structure": {"cell": {"a": 10.655, "b": 4.516, "c": 7.833, "beta": 90.42}, "sites": [["Ca", "2a", 0, 0, 0], ["Ca", "2a", 0.1372, 0, 0.5027], ["Mg", "2a", 0.4172, 0, 0.3051], ["Au", "2a", 0.2896, 0, -0.0004], ["Au", "2a", 0.8534, 0, 0.4975], ["In", "2a", 0.43, 0, 0.6958], ["In", "2a", 0.7034, 0, 0.1989], ["In", "2a", 0.7069, 0, 0.8029]], "relaxed_in": "r²SCAN", "starting_structure": "a calculated one from the Open Quantum Materials Database"}, "values": {"plasma_frequency_eV": 4.26, "rms_fermi_velocity_1e5_m_per_s": 7.0, "resistivity_times_mean_free_path_1e-16_ohm_m2": 20.5, "lowest_plasma_frequency_eV": 4.01, "highest_plasma_frequency_eV": 4.63, "resistivity_times_mean_free_path_along_best_axis_1e-16_ohm_m2": 17.7, "resistivity_times_mean_free_path_along_worst_axis_1e-16_ohm_m2": 24.1}, "ground_state": {"method": "r²SCAN", "program": "dft", "energy_above_hull_meV_per_atom": 22, "magnetic_order": "none"}, "notes_on_the_results": {"notes": ["The plasma frequency is 4.63 eV along b, 4.13 at 3° from [101] and 4.01 at 14° from [10−1], with a root mean square of 4.26. On their own k-mesh, these sums have 0.33 states per eV and atom at the Fermi level.", "The resistivity times λ is 17.7 × 10⁻¹⁶ Ω m² along b, 20.7 at 9° from the normal to the bc plane and 24.1 at 9° from c, with a harmonic mean of 20.5."]}, "run_times": {"this_property": ["r²SCAN single point with band energies, 5 runs (8 atoms, 240 k-points): from 15 s (bands at 105 k-points) to 34 s (bands at 320 k-points) on 16 vCPUs (AMD EPYC), summing to 2.0 min.", "BoltzTraP2, band interpolation and Boltzmann transport, 3 runs (8 atoms, 5 bands): from 6 s (105 irreducible k-points) to 11 s (770 irreducible k-points) on 4 vCPUs (AMD EPYC), summing to 24 s.", "Together these used 34 vCPU-minutes."]}}